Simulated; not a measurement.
{"series": "The ions of YBr₃₋ₙ(NH2)ₙ, in the gas", "what_changes": "the number of Br ligands that NH2 replaces, n", "about": "These values are gathered from the members' own records, and the series may have further members that aren't given here. A pair of members is compared in the methods that have both. The methods disagree on it if two put it in opposite orders, each by more than any stated margin, and it's otherwise too close to tell if one is within that margin. Signs are counted likewise. A percentage is null where the mean size is within the margin. Agreement between methods doesn't show that they're right.", "quantities": [{"quantity": "the vertical ionisation energy, in eV", "methods_and_checks": ["Single points in PySCF, in a triple-zeta basis with diffuse functions (quadruple zeta for CCSD(T)), on ωB97X-D3(BJ) structures, with a shared spin–orbit shift and, unless the value is vertical, zero-point energy. A member may never have been made. The check that follows covers only the members that are marked as within it. On 24 measured vertical ionisation energies of transition metals' compounds (d⁰ and d¹⁰ halides and oxides, metallocenes and two carbonyls), ωB97M-V is off by a mean of 0.22 eV (2.3%), which passes the limit of 5% that was set beforehand, as do its trends."], "members": [{"member": "YBr3", "ωB97M-V": 10.7, "PBE0-D3(BJ)": 10.15, "r²SCAN-D4": 9.91, "B2GP-PLYP-D3(BJ)": 10.47, "CCSD(T)": 10.74}, {"member": "YBr2(NH2)", "ωB97M-V": 9.89, "PBE0-D3(BJ)": 9.61, "r²SCAN-D4": 9.37, "B2GP-PLYP-D3(BJ)": 9.83, "CCSD(T)": 9.91}, {"member": "Y(NH2)3", "ωB97M-V": 8.73, "PBE0-D3(BJ)": 8.08, "r²SCAN-D4": 7.74, "B2GP-PLYP-D3(BJ)": 8.48, "CCSD(T)": 8.75}], "agreement": {"margin": 0.05, "all methods": {"on_each_member's_sign": {"agree": 3, "disagree": 0}, "on_each_pair's_order": {"agree": 3, "disagree": 0}}, "PBE0-D3(BJ) against ωB97M-V": {"on_each_member's_sign": {"agree": 3, "disagree": 0}, "on_each_pair's_order": {"agree": 3, "disagree": 0}, "mean_difference": -0.493, "mean_absolute_difference_as_percent_of_the_mean_size": 5.0, "mean_absolute_difference_in_changes_between_members_as_percent_of_their_mean_size": 18.8}, "r²SCAN-D4 against ωB97M-V": {"on_each_member's_sign": {"agree": 3, "disagree": 0}, "on_each_pair's_order": {"agree": 3, "disagree": 0}, "mean_difference": -0.767, "mean_absolute_difference_as_percent_of_the_mean_size": 7.8, "mean_absolute_difference_in_changes_between_members_as_percent_of_their_mean_size": 23.9}, "B2GP-PLYP-D3(BJ) against ωB97M-V": {"on_each_member's_sign": {"agree": 3, "disagree": 0}, "on_each_pair's_order": {"agree": 3, "disagree": 0}, "mean_difference": -0.18, "mean_absolute_difference_as_percent_of_the_mean_size": 1.8, "mean_absolute_difference_in_changes_between_members_as_percent_of_their_mean_size": 9.6}, "CCSD(T) against ωB97M-V": {"on_each_member's_sign": {"agree": 3, "disagree": 0}, "on_each_pair's_order": {"agree": 3, "disagree": 0}, "mean_difference": 0.0267, "mean_absolute_difference_as_percent_of_the_mean_size": 0.3, "mean_absolute_difference_in_changes_between_members_as_percent_of_their_mean_size": 1.0}}}, {"quantity": "the adiabatic ionisation energy, in eV", "methods_and_checks": ["Single points in PySCF, in a triple-zeta basis with diffuse functions (quadruple zeta for CCSD(T)), on ωB97X-D3(BJ) structures, with a shared spin–orbit shift and, unless the value is vertical, zero-point energy. A member may never have been made. Each ion has the lowest form that any start reached. Other isomers weren't searched for, and may lie lower. The check that follows covers only the members that are marked as within it. On 23 measured adiabatic ionisation energies of transition metals' compounds (small oxides, carbonyls, Cp compounds and three monofluorides), ωB97M-V is off by a mean of 0.22 eV (2.9%), which passes the limit of 5% that was set beforehand, as do its trends."], "members": [{"member": "YBr3", "ωB97M-V": 9.88, "PBE0-D3(BJ)": 9.69, "r²SCAN-D4": 9.66, "B2GP-PLYP-D3(BJ)": 9.87, "CCSD(T)": 10.0}, {"member": "YBr2(NH2)", "ωB97M-V": 9.1, "PBE0-D3(BJ)": 8.88, "r²SCAN-D4": 8.76, "B2GP-PLYP-D3(BJ)": 9.07, "CCSD(T)": 9.15}, {"member": "Y(NH2)3", "ωB97M-V": 8.08, "PBE0-D3(BJ)": 7.8, "r²SCAN-D4": 7.63, "B2GP-PLYP-D3(BJ)": 8.05, "CCSD(T)": 8.16}], "agreement": {"margin": 0.05, "all methods": {"on_each_member's_sign": {"agree": 3, "disagree": 0}, "on_each_pair's_order": {"agree": 3, "disagree": 0}}, "PBE0-D3(BJ) against ωB97M-V": {"on_each_member's_sign": {"agree": 3, "disagree": 0}, "on_each_pair's_order": {"agree": 3, "disagree": 0}, "mean_difference": -0.23, "mean_absolute_difference_as_percent_of_the_mean_size": 2.5, "mean_absolute_difference_in_changes_between_members_as_percent_of_their_mean_size": 5.0}, "r²SCAN-D4 against ωB97M-V": {"on_each_member's_sign": {"agree": 3, "disagree": 0}, "on_each_pair's_order": {"agree": 3, "disagree": 0}, "mean_difference": -0.337, "mean_absolute_difference_as_percent_of_the_mean_size": 3.7, "mean_absolute_difference_in_changes_between_members_as_percent_of_their_mean_size": 12.8}, "B2GP-PLYP-D3(BJ) against ωB97M-V": {"on_each_member's_sign": {"agree": 3, "disagree": 0}, "on_each_pair's_order": {"agree": 3, "disagree": 0}, "mean_difference": -0.0233, "mean_absolute_difference_as_percent_of_the_mean_size": 0.3, "mean_absolute_difference_in_changes_between_members_as_percent_of_their_mean_size": 1.1}, "CCSD(T) against ωB97M-V": {"on_each_member's_sign": {"agree": 3, "disagree": 0}, "on_each_pair's_order": {"agree": 3, "disagree": 0}, "mean_difference": 0.0833, "mean_absolute_difference_as_percent_of_the_mean_size": 0.9, "mean_absolute_difference_in_changes_between_members_as_percent_of_their_mean_size": 3.9}}}, {"quantity": "the adiabatic electron affinity, in eV", "methods_and_checks": ["Single points in PySCF, in a triple-zeta basis with diffuse functions (quadruple zeta for CCSD(T)), on ωB97X-D3(BJ) structures, with a shared spin–orbit shift and, unless the value is vertical, zero-point energy. A member may never have been made. Each ion has the lowest form that any start reached. Other isomers weren't searched for, and may lie lower. The check that follows covers only the members that are marked as within it. On 36 measured adiabatic electron affinities of transition metals' compounds (mostly oxides and carbonyls, with only two halides), ωB97M-V is off by a mean of 0.20 eV (9.8%), which passes the limit of 12% that was set beforehand, as do its trends."], "members": [{"member": "YBr3", "ωB97M-V": 1.61, "PBE0-D3(BJ)": 1.68, "r²SCAN-D4": 1.73, "B2GP-PLYP-D3(BJ)": 1.65, "CCSD(T)": 1.7}, {"member": "YBr2(NH2)", "ωB97M-V": 1.01, "PBE0-D3(BJ)": 1.12, "r²SCAN-D4": 1.15, "B2GP-PLYP-D3(BJ)": 1.1, "CCSD(T)": 1.17}, {"member": "Y(NH2)3", "ωB97M-V": 0.12, "PBE0-D3(BJ)": 0.27, "r²SCAN-D4": 0.3, "B2GP-PLYP-D3(BJ)": 0.24, "CCSD(T)": 0.32}], "agreement": {"margin": 0.05, "all methods": {"on_each_member's_sign": {"agree": 3, "disagree": 0}, "on_each_pair's_order": {"agree": 3, "disagree": 0}}, "PBE0-D3(BJ) against ωB97M-V": {"on_each_member's_sign": {"agree": 3, "disagree": 0}, "on_each_pair's_order": {"agree": 3, "disagree": 0}, "mean_difference": 0.11, "mean_absolute_difference_as_percent_of_the_mean_size": 12.0, "mean_absolute_difference_in_changes_between_members_as_percent_of_their_mean_size": 5.4}, "r²SCAN-D4 against ωB97M-V": {"on_each_member's_sign": {"agree": 3, "disagree": 0}, "on_each_pair's_order": {"agree": 3, "disagree": 0}, "mean_difference": 0.147, "mean_absolute_difference_as_percent_of_the_mean_size": 16.1, "mean_absolute_difference_in_changes_between_members_as_percent_of_their_mean_size": 4.0}, "B2GP-PLYP-D3(BJ) against ωB97M-V": {"on_each_member's_sign": {"agree": 3, "disagree": 0}, "on_each_pair's_order": {"agree": 3, "disagree": 0}, "mean_difference": 0.0833, "mean_absolute_difference_as_percent_of_the_mean_size": 9.1, "mean_absolute_difference_in_changes_between_members_as_percent_of_their_mean_size": 5.4}, "CCSD(T) against ωB97M-V": {"on_each_member's_sign": {"agree": 3, "disagree": 0}, "on_each_pair's_order": {"agree": 3, "disagree": 0}, "mean_difference": 0.15, "mean_absolute_difference_as_percent_of_the_mean_size": 16.4, "mean_absolute_difference_in_changes_between_members_as_percent_of_their_mean_size": 7.4}}}, {"quantity": "the peak of the total cross section for ionisation by electrons, in Å²", "methods_and_checks": ["The binary-encounter-Bethe (BEB) model, on PySCF's Hartree–Fock orbitals with its threshold moved to DFT's ionisation energy, or on G₀W₀'s levels from ωB97X-D3(BJ). Both have core potentials beyond Ne. On 1 measured peak cross section of a transition metal's compound, BEB on Hartree–Fock's levels is off by 0.30 Å² (2.0%), but that is too few to judge."], "members": [{"member": "YBr3", "BEB on Hartree–Fock's levels": 15.6, "BEB on G₀W₀'s levels": 17.3}, {"member": "YBr2(NH2)", "BEB on Hartree–Fock's levels": 14.7, "BEB on G₀W₀'s levels": 16.3}, {"member": "Y(NH2)3", "BEB on Hartree–Fock's levels": 12.6, "BEB on G₀W₀'s levels": 14.2}], "agreement": {"BEB on G₀W₀'s levels against BEB on Hartree–Fock's levels": {"on_each_member's_sign": {"agree": 3, "disagree": 0}, "on_each_pair's_order": {"agree": 3, "disagree": 0}, "mean_difference": 1.63, "mean_absolute_difference_as_percent_of_the_mean_size": 11.4, "mean_absolute_difference_in_changes_between_members_as_percent_of_their_mean_size": 3.3}}}, {"quantity": "the mean static electronic polarisability, in Å³", "methods_and_checks": ["ωB97M-V without its VV10 term, in PySCF, with all electrons in x2c-TZVPPall and diffuse functions. The polarisability is the electronic part alone, from the dipole in small static fields. The check that follows covers only the members that are marked as within it. On 16 measured polarisabilities (of hydrides, halides, three metallocenes and OsO4), ωB97M-V is off by a mean of 0.31 Å³ (3.6%), which passes the limit of 6% that was set beforehand, as do its trends."], "members": [{"member": "YBr3", "ωB97M-V": 15.4}, {"member": "YBr2(NH2)", "ωB97M-V": 13.7}, {"member": "Y(NH2)3", "ωB97M-V": 10.6}]}]}